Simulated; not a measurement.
{"formula": "Nb3Te", "space_group": "Pm-3n", "property": "relaxed structure and formation energy", "method": {"name": "r²SCAN", "program": "dft", "known_error": "On compounds other than oxides and halides in our tests, it missed measured formation enthalpies by 0.06 eV per atom and volumes by 1.6% on average. Its competing phases and elements may have used any of our builds. Put on one zero, their energies agreed within 0.13 meV per atom in nine of ten, but about one magnetic run in fifty ended in another state."}, "notes": ["A learned potential took the relaxation's first steps, and DFT finished it. No distortion of lower symmetry was looked for, except any that an order of spins or orbitals brings, so the crystal may be unstable against one.", "The values with spin–orbit coupling rest on a further run, with no atom moved. All the others leave it out.", "The hull is built from a list of measured and predicted phases of these elements, in the same method. Most of those were relaxed by a learned potential and then loosely by DFT, which in a few left the potential's cell as it was.", "In our tests the cohesive energies of 22 transition metals missed by 0.4 eV per atom on average, and a compound carries its elements' errors in proportion.", "The states at the Fermi level are averaged over about 0.1 eV.", "The measured crystal that matches it was made under high pressure, and may be only metastable at normal pressure.", "The formation energy is relative to bcc Nb and trigonal Te.", "Our list of phases has no other structure of this formula, so none was compared."], "structure": {"cell": {"a": 5.269}, "sites": [["Nb", "6c", 0.25, 0, 0.5], ["Te", "2a", 0, 0, 0]], "relaxed_in": "r²SCAN", "before_relaxation": {"source": "a measured one from the Crystallography Open Database", "space_group": "Pm-3n", "cell": {"a": 5.261}, "sites": [["Nb", "6c", 0.25, 0, 0.5], ["Te", "2a", 0, 0, 0]]}}, "values": {"formation_energy_eV_per_atom": -0.231, "energy_above_hull_meV_per_atom": 29, "cohesive_energy_eV_per_atom": 5.62, "band_gap_eV": 0.0, "states_at_fermi_level_per_eV_per_atom": 0.51, "unenhanced_sommerfeld_coefficient_mJ_per_K2_per_mol_of_atoms": 1.19, "density_g_per_cm3": 9.22, "volume_Å3_per_atom": 18.29, "magnetic_order": "none", "formation_energy_with_spin_orbit_eV_per_atom": -0.224, "band_gap_with_spin_orbit_eV": 0.0, "states_at_fermi_level_with_spin_orbit_per_eV_per_atom": 0.51, "dimensions_of_bonding": 3, "is_polar": false, "nearest_neighbours_Å": {"Nb–Nb": 2.63, "Nb–Te": 2.95}, "neighbours": {"Nb": "10 Nb (2 at 2.63 and 8 at 3.23 Å) and 4 Te at 2.95 Å", "Te": "12 Nb at 2.95 Å [TeNb₁₂ icosahedron]"}, "lowest_mixture_of_other_formulas": [{"formula": "Nb5Te4", "space_group": "I4/m", "share_of_atoms": 0.562, "formation_energy_eV_per_atom": -0.461, "structure_is_from": "the Materials Project"}, {"formula": "Nb", "share_of_atoms": 0.438}], "energy_above_that_mixture_meV_per_atom": 29}, "measured": ["Measured at an unlisted temperature: a = 5.261 Å (Cannon et al., Journal of Physics and Chemistry of Solids 35, 1181, 1974; COD 1523365). That crystal was made under high pressure. The relaxed volume is 0.5% larger.", "Measured: band gap 0 eV (A15, a metal, no gap)."], "notes_on_the_results": {"notes": ["Through its 4 Te, Nb shares edges with 10 Nb, and corners with 24 Nb (Nb–Te–Nb 114 to 180°).", "The relaxed crystal is itself among the listed phases, one from the Materials Project, and the Materials Project or the COD lists a sample in its space group.", "No lower state came from starting with parallel spins."]}, "run_times": {"relaxation_and_ground_state": ["The learned potential PET-MAD, first guess at the structure, which DFT may not use (8 atoms): 11 s on 4 vCPUs (Intel Xeon).", "r²SCAN single point, 5 runs (8 atoms): from 5 s (686 k-points) to 8 s (256 k-points, spin-polarised, light settings) on 4 vCPUs (AMD EPYC), summing to 32 s.", "r²SCAN relaxation (8 atoms, 256 k-points, 4 steps): 5 s on 4 vCPUs (AMD EPYC).", "r²SCAN single point with band energies (8 atoms, 500 k-points, bands at 78 k-points): 9 s on 4 vCPUs (AMD EPYC).", "r²SCAN single point with density of states (8 atoms, 128 k-points, 1,024-point k-mesh for the density of states): 9 s on 4 vCPUs (AMD EPYC).", "r²SCAN+SOC single point with density of states (8 atoms, 128 k-points, 1,024-point k-mesh for the density of states): 8 s on 16 vCPUs (AMD EPYC).", "Together these used 6.5 vCPU-minutes."]}}